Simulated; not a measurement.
{"formula": "Ce2Ac2O7", "space_group": "Fd-3m", "property": "lattice thermal conductivity", "of": {"temperature_K": 600}, "method": {"name": "the phonons' Boltzmann equation with three-phonon, four-phonon and isotope scattering, and wave-like tunnelling between branches, on forces from r²SCAN", "program": "The DFT code, phono3py 4.13 and FourPhonon 1.3, with our own scripts for the force constants", "known_error": "In our tests near 300 K, some in PBEsol, crystals that were too anharmonic for this method or had imaginary modes came out at 0.3 to 4 times the measured value."}, "notes": ["The crystal is taken as perfectly ordered, and any mixing of its elements on one kind of site, as in a solid solution, would usually lower the conductivity, and greatly if their masses differ widely.", "Ac is taken as one isotope, and the defects that radioactive decay leaves in a real crystal, which lower its conductivity, are left out.", "Wavevectors q are in the reciprocal axes of the conventional cell.", "The vibrations are calculated without spin–orbit coupling, which can shift them with such heavy atoms.", "The remaining notes are on the crystal's structure and ground state.", "The gap in r²SCAN is typically 20 to 30% too narrow, by our tests.", "With spin–orbit coupling a gap in r²SCAN is usually too narrow, so it needn't be nearer the real one than the gap without."], "caution": "Some of these results are doubtful; see the notes after them.", "values": {"conductivity_W_per_m_K": null}, "structure": {"origin_choice": 2, "cell": {"a": 11.395}, "sites": [["Ce", "16c", 0, 0, 0], ["Ac", "16d", 0.5, 0.5, 0.5], ["O", "8b", 0.375, 0.375, 0.375], ["O", "48f", 0.3393, 0.125, 0.125]], "relaxed_in": "r²SCAN", "starting_structure": "a calculated one from the Alexandria database"}, "ground_state": {"method": "r²SCAN", "program": "dft", "energy_above_hull_meV_per_atom": 0, "magnetic_order": "none"}, "notes_on_the_results": {"notes": ["The conductivity isn't settled, since at 600 K the calculated widths of its phonons are on average 8.0% of their frequencies, and we trust this perturbation theory only up to 8%. The fitted force constants give no imaginary phonon.", "The solution itself came to 1.63 W/(m K), as a mean over directions. That and the figures below may be far off, and count as no values. In our tests, crystals that were too anharmonic mostly came out at 0.4 to 0.9 times their measured conductivities, but CuI at 4 times. The force constants were fitted to the forces in 32 randomly displaced supercells, with Born charges found by perturbation theory with r²SCAN.", "The heat capacity is 2.36 MJ/(m³ K). In displacements as large as classical thermal motion's, the cubic forces are 20% of the harmonic ones. The strongest bonds set that figure, which says little of a loosely held atom. Over all the modes, most of which carry little heat, the phonons' widths are on average 8.0% of their frequencies. Four-phonon collisions make 13% of the scattering of those that carry the heat.", "Half of the heat is carried by phonons below 38 cm⁻¹, and nine tenths below 126, in a spectrum that reaches 628. Half is carried by free paths of over 33 nm, in modes that hold 0.25% of the heat capacity. Half is carried by phonons that are faster than 2.6 km/s, and half by those that live longer than 8.2 ps. These medians follow whichever modes still carry the heat, so more scattering can raise them.", "By frequency, in steps of 25 cm⁻¹ from zero, the shares of the heat are 36, 36, 10, 6, 2, 2, 1, 1 and 1%, with 4% above 225. By branch, counted from the lowest at each wavevector, the first 6 carry 34, 29, 16, 0, 0 and 3%, and the other 60 together 18%.", "These are the 8 modes with the largest shares of the heat on this mesh of 343 wavevectors, each with its number of equivalent wavevectors, its frequency, speed and lifetime, and their joint share: branch 1 at q = (1/7, 1/7, 1/7), ×8, 20 cm⁻¹, 2.7 km/s, 49 ps, 13.8%; branch 2 at q = (1/7, 1/7, 1/7), ×8, 20 cm⁻¹, 2.7 km/s, 49 ps, 13.8%; branch 3 at q = (1/7, 1/7, 1/7), ×8, 39 cm⁻¹, 5.1 km/s, 8.2 ps, 8.4%; branch 3 at q = (2/7, 0, 0), ×6, 43 cm⁻¹, 4.9 km/s, 8.6 ps, 5.7%; branch 1 at q = (2/7, 2/7, 0), ×12, 31 cm⁻¹, 2.4 km/s, 18 ps, 4.6%; branch 1 at q = (3/7, 1/7, 1/7), ×24, 38 cm⁻¹, 2.5 km/s, 8.2 ps, 4.3%; branch 2 at q = (2/7, 0, 0), ×6, 24 cm⁻¹, 2.8 km/s, 18 ps, 3.9%; branch 1 at q = (2/7, 0, 0), ×6, 24 cm⁻¹, 2.8 km/s, 18 ps, 3.9%. The modes nearest Γ also stand for the longer waves that the mesh misses, so their shares, and those of the lowest frequencies, depend on the mesh.", "It would be 12% higher without four-phonon scattering, the same with one isotope of each element, and the same by relaxation times. Tunnelling between modes gives 27% of it, or 0.44 W/(m K), which is left out of the shares of the heat above. Our own correction for the longest sound waves, which phono3py's mesh samples poorly, gives 16% of the conductivity. In grains of 100 nm, whose walls scatter every phonon, it is 1.25 W/(m K), or 77% as much. That includes 0.44 W/(m K) of tunnelling, which was calculated again with the walls' scattering added to the modes' widths. Of the heat in those grains, tunnelling aside, half is carried below 40 cm⁻¹ and nine tenths below 183, and the lowest three branches carry 69%. Tunnelling isn't calculated again for the mean values without four-phonon scattering and with one isotope of each element, but is held at 0.44 W/(m K).", "By the fitted force constants, the lowest optical mode at Γ is 61 cm⁻¹, with 98% of its kinetic energy on Ac; and the lowest mode of the waves that double the cell, at L, is 55 cm⁻¹, moving the atoms mostly across the wavevector, with 86% of its kinetic energy on Ac. A mode can be low because its atoms are heavy, so these shares needn't show which atom is held most loosely.", "At 600 K its phonons are strongly damped. Heat then also shifts their frequencies, which is left out, and can change the value by a third or more.", "A separate calculation of its harmonic spectrum, by frozen waves, found no imaginary mode at its own wavevectors."]}, "run_times": {"this_property": ["Drawing of randomly displaced supercells: 1 s on 4 vCPUs (AMD EPYC).", "r²SCAN single point, 36 runs: from 29 s (66 atoms, 4 k-points) to 4.1 min (110 atoms, 2 k-points) on 16 vCPUs, summing to 52 min.", "r²SCAN DFPT permittivity and Born charges with their ground state (22 atoms, 4×4×4 k-mesh, 4×4×4 k-mesh for the field's response in a reduced basis): 3.4 min on 16 vCPUs (AMD EPYC).", "phono3py and FourPhonon, phonon Boltzmann transport with three-phonon scattering and randomly sampled four-phonon processes, after a fit of force constants to given forces (22 atoms, 343 three-phonon q-points): 71 s on 16 vCPUs (Intel Xeon).", "Together these used 15 vCPU-hours."]}}